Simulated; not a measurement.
{"formula": "Sc2Sb", "space_group": "I4/mmm", "property": "relaxed structure and formation energy", "method": {"name": "r²SCAN", "program": "dft", "known_error": "On compounds other than oxides and halides in our tests, it missed measured formation enthalpies by 0.06 eV per atom and volumes by 1.6% on average. Its competing phases and elements may have used any of our builds. Put on one zero, their energies agreed within 0.13 meV per atom in nine of ten, but about one magnetic run in fifty ended in another state."}, "notes": ["A learned potential took the relaxation's first steps, and DFT finished it. No distortion of lower symmetry was looked for, except any that an order of spins or orbitals brings, so the crystal may be unstable against one.", "The values with spin–orbit coupling rest on a further run, with no atom moved and the spins started along c. All the others leave it out.", "The hull is built from a list of measured and predicted phases of these elements, in the same method. Most of those were relaxed by a learned potential and then loosely by DFT, which in a few left the potential's cell as it was.", "In our tests the cohesive energies of 22 transition metals missed by 0.4 eV per atom on average, and a compound carries its elements' errors in proportion.", "The states at the Fermi level are averaged over about 0.1 eV.", "A label such as Sc1 counts that element's sites, in the structure's order.", "The formation energy is relative to hcp Sc (ferromagnetic in r²SCAN, unlike the real metal; the moments lower that metal by about 40 meV per Sc atom) and rhombohedral Sb.", "r²SCAN can give a metal moments that are too large, or that the real one lacks, and can choose the wrong order."], "structure": {"cell": {"a": 4.232, "c": 15.702}, "sites": [["Sc", "4c", 0, 0.5, 0], ["Sc", "4e", 0, 0, 0.1744], ["Sb", "4e", 0, 0, 0.3615]], "relaxed_in": "r²SCAN", "before_relaxation": {"source": "a calculated one from the Alexandria database", "space_group": "I4/mmm", "cell": {"a": 4.224, "c": 15.746}, "sites": [["Sc", "4c", 0, 0.5, 0], ["Sc", "4e", 0, 0, 0.1743], ["Sb", "4e", 0, 0, 0.3612]]}}, "values": {"formation_energy_eV_per_atom": -0.866, "energy_above_hull_meV_per_atom": 33, "cohesive_energy_eV_per_atom": 4.4, "band_gap_eV": 0.0, "states_at_fermi_level_per_eV_per_atom": 0.87, "unenhanced_sommerfeld_coefficient_mJ_per_K2_per_mol_of_atoms": 2.05, "density_g_per_cm3": 5.0, "volume_Å3_per_atom": 23.44, "magnetic_order": "ferromagnetic", "kind_of_order_is_decided_in_this_method": true, "net_moment_μB_per_formula_unit": 1.39, "formation_energy_with_spin_orbit_eV_per_atom": -0.865, "band_gap_with_spin_orbit_eV": 0.0, "states_at_fermi_level_with_spin_orbit_per_eV_per_atom": 0.87, "dimensions_of_bonding": 3, "is_polar": false, "nearest_neighbours_Å": {"Sc–Sb": 2.94, "Sc–Sc": 2.99}, "neighbours": {"Sc1": "8 Sc (4 at 2.99 and 4 at 3.46 Å) and 4 Sb at 3.03 Å [cuboctahedron]", "Sc2": "5 Sb (1 at 2.94 and 4 at 3.05 Å) and 4 Sc at 3.46 Å", "Sb": "9 Sc (1 at 2.94, 4 at 3.03 and 4 at 3.05 Å)"}, "lowest_mixture_of_other_formulas": [{"formula": "Sc5Sb3", "space_group": "Pnma", "share_of_atoms": 0.533, "formation_energy_eV_per_atom": -0.973, "structure_is_from": "the Materials Project"}, {"formula": "Sc5Sb2", "space_group": "Cmcm", "share_of_atoms": 0.467, "formation_energy_eV_per_atom": -0.749, "structure_is_from": "Alexandria"}], "energy_above_that_mixture_meV_per_atom": 3}, "measured": ["Measured on Sc2Sb (P4/nmm): volume 23.09 Å³/atom (293 K, diffraction)."], "notes_on_the_results": {"notes": ["The crystal lies 33 meV per atom above another structure of this formula, a measured one (COD 8100587) in space group P4/nmm. That structure has a formation energy of −0.899 eV per atom and 23.2 Å³ per atom, and is listed with 6 atoms in its primitive cell. On its own mesh of k-points, that structure's gap is zero in r²SCAN (a full calculation may find another magnetic order, and a gap that differs by about 1 eV)."]}, "run_times": {"relaxation_and_ground_state": ["The learned potential PET-MAD, first guess at the structure, which DFT may not use (6 atoms): 12 s on 4 vCPUs (Intel Xeon).", "r²SCAN single point, 13 runs: from 9 s (6 atoms, 64 k-points, spin-polarised) to 39 s (6 atoms, 784 k-points, spin-polarised) on 4 vCPUs, summing to 4.0 min.", "r²SCAN single point, 6 runs (spin-polarised): from 14 s (12 atoms, 200 k-points, light settings) to 44 s (12 atoms, 288 k-points, light settings) on 16 vCPUs, summing to 2.5 min.", "r²SCAN relaxation (6 atoms, 400 k-points, spin-polarised, 5 steps): 13 s on 16 vCPUs (AMD EPYC).", "r²SCAN single point (6 atoms, 400 k-points, spin-polarised, light settings): 87 s on 4 vCPUs (Intel Xeon).", "r²SCAN single point with band energies (6 atoms, 784 k-points, bands at 172 k-points, spin-polarised): 28 s on 16 vCPUs (Intel Xeon).", "r²SCAN single point with density of states (6 atoms, 147 k-points, 1,176-point k-mesh for the density of states, spin-polarised): 19 s on 4 vCPUs (AMD EPYC).", "r²SCAN+SOC single point with density of states (6 atoms, 147 k-points, 1,176-point k-mesh for the density of states): 22 s on 16 vCPUs (AMD EPYC).", "Together these used 80 vCPU-minutes."]}}